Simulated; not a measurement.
{"formula": "NaZn(OH)3·3H2O", "space_group": "P-1", "property": "Bader charges", "method": {"name": "r²SCAN+rVV10, with Bader's analysis of the density", "program": "our DFT code", "known_error": "In our tests on over 100 crystals, our DFT code's and VASP's mean charges of an element differed by 0.01 e in the median, and by about 0.3 e at most, in perchlorates, where our DFT code's match a calculation with all the electrons."}, "notes": ["Sites are numbered by element in the order of the structure's list, and are given only where an element's atoms differ by 0.05 e or more.", "A Bader charge is not an oxidation state: in a salt it's usually smaller, and in an alloy it also counts how the atoms share the space.", "Our own script averages the atoms' charges, and gives any maximum of the density on a bond between two like atoms of a non-metal or metalloid to those atoms.", "The remaining notes are on the crystal's structure and ground state.", "The gap in r²SCAN+rVV10 is typically 20 to 30% too narrow, by our tests."], "structure": {"cell": {"a": 3.275, "b": 7.987, "c": 10.996, "alpha": 94.8, "beta": 97.84, "gamma": 94.31}, "sites": [["Na", "2i", 0.1912, 0.2143, 0.2737], ["Zn", "2i", 0.2321, 0.4131, 0.8268], ["O", "2i", 0.1507, 0.3361, 0.649], ["O", "2i", 0.2455, 0.9774, 0.3772], ["O", "2i", 0.2346, 0.6625, 0.5934], ["O", "2i", 0.2344, 0.4533, 0.1501], ["O", "2i", 0.2222, 0.2295, 0.9336], ["O", "2i", 0.3872, 0.8995, 0.8626], ["H", "2i", 0.0651, 0.8121, 0.071], ["H", "2i", 0.1119, 0.8611, 0.3652], ["H", "2i", 0.0979, 0.6699, 0.5093], ["H", "2i", 0.1961, 0.5423, 0.607], ["H", "2i", 0.1995, 0.3813, 0.0722], ["H", "2i", 0.3409, 0.0181, 0.8821], ["H", "2i", 0.5317, 0.9711, 0.4111], ["H", "2i", 0.42, 0.3134, 0.6285], ["H", "2i", 0.5242, 0.8585, 0.9382]], "relaxed_in": "r²SCAN+rVV10", "starting_structure": "a calculated one from the Materials Project"}, "values": {"mean_charges_e": {"Na": 0.89, "Zn": 1.32, "O": -1.27, "H": 0.6}, "charges_of_unlike_sites_e": {"H1": 0.56, "H2": 0.63, "H3": 0.62, "H4": 0.62, "H5": 0.6, "H6": 0.62, "H7": 0.59, "H8": 0.56, "H9": 0.62}, "mean_basin_volumes_Å3": {"Na": 7.9, "Zn": 11.3, "O": 17.4, "H": 2.0}}, "ground_state": {"method": "r²SCAN+rVV10", "program": "our DFT code", "energy_above_hull_meV_per_atom": 8, "magnetic_order": "none"}, "run_times": {"this_property": ["Our DFT code, r²SCAN+rVV10 single point with Bader charges (34 atoms, 144 k-points): 14 s on 16 vCPUs (Intel Xeon)."]}}